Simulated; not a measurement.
{"material": "amorphous Si₆₀Sr₂₆Al₁₄ oxynitride with 51% N", "family": "silicate glasses and oxynitrides", "design": {"base": "Si", "second": "Al", "second_percent": 14, "third": "Sr", "third_percent": 26, "fourth": null, "fourth_percent": 0, "nitrogen": 51}, "nominal_atomic_percent": {"Al": 6.01, "N": 29.12, "O": 27.98, "Si": 25.74, "Sr": 11.16}, "method": "One cell of this glass, which learned potentials quenched from the melt and DFT then relaxed. One cell's values scatter about the glass's. Springs kept the hot anions from pairing. So fast a quench leaves more disorder than a real glass has, and the composition may really crystallise or unmix. VASP then calculated the cells in r²SCAN+rVV10 at one k-point, without spin. A cell counts as relaxed if no force is over 0.15 eV/Å. A learned potential proposes how the ions follow a strain or a field, and directions in which it slides are pinned. That can leave one cell's modulus a fifth too high. The moduli are Voigt's averages, an upper bound. Neighbours are counted within 1.32 times the cation's usual distance to its three nearest anions, and their means are over the cations. The mean bond length averages each kind of bond's median. The formation energy is from the elements' crystals and molecules, whose runs had their own cutoff and k-meshes, with no correction. The electrons' responses are plain r²SCAN's. The spectrum is of independent electrons on a finer mesh, with the empty bands raised by HSE06's shift. Tauc's line is fitted where α is 30,000 to 200,000 per cm, and no gap is given where it ends well below the cells' lowest transitions. The index is at 633 nm, from ε∞ in a finite field, with that spectrum's dispersion.", "check_against_measurements": {"summary": "Against measurements on dense films and bulk glasses of oxides and oxynitrides, this method's mean error, and its root-mean-square error in a change, were: density 1% low and 5% (45 cases); Young's modulus 18% low and 21% (29 cases); index 1% high and 3% (34 cases); dielectric constant κ 3% low and 37% (76 cases); Tauc gap 13% low and 23% (31 cases, and 1 with no value). Over amorphous materials of all sorts, they were 1% high and 2% for 50 bond lengths, and 1% high and 13% for 53 coordination numbers. No formation energy or thermal conductivity was compared.", "properties": {"density": {"bar": "met", "least_change_taken_as_resolved": "12%"}, "Young's modulus": {"bar": "missed, with an error in a change of 21% (23% among films), against a bar of 11% and 64% for predicting no change", "least_change_taken_as_resolved": "26%"}, "refractive index": {"bar": "missed, with an error in a change of 4.1% among films, against a bar of 3.5% and 19% for predicting no change", "least_change_taken_as_resolved": "7%"}, "dielectric constant κ": {"bar": "missed, with an error in a change of 37% (45% among films), against a bar of 15% and 90% for predicting no change", "least_change_taken_as_resolved": "57%"}, "Tauc gap": {"bar": "missed, with an error in a change of 23%, against a bar of 9% and 39% for predicting no change", "least_change_taken_as_resolved": "26%"}, "mean bond length": {"bar": "missed, with an error in a change of 2.7% among films, against a bar of 2% and 22% for predicting no change", "least_change_taken_as_resolved": "4%"}, "mean coordination number": {"bar": "missed, with an error in a change of 13% (15% among films), against a bar of 10% and 69% for predicting no change", "least_change_taken_as_resolved": "17%"}}}, "atoms_in_the_cell": {"Al": 6, "N": 28, "O": 28, "Si": 25, "Sr": 11}, "density_g_per_cm3": 3.332, "youngs_modulus_gpa": 112.454, "mean_coordination": 4.548, "mean_bond_length_angstrom": 2.05, "formation_energy_ev_per_atom": -2.142, "bulk_modulus_gpa": 88.642, "shear_modulus_gpa": 43.635, "failures": [], "structure_from_the_learned_potential": {"cubic_cell_side_angstrom": 11.014, "positions_angstrom": {"Al": [[0.759, 3.402, 9.306], [6.658, 2.618, 0.7], [6.11, 5.41, 9.414], [4.685, 1.051, 1.312], [0.982, 6.482, 8.744], [9.297, 7.884, 5.274]], "N": [[5.477, 8.355, 3.089], [2.604, 5.433, 0.636], [4.197, 10.884, 6.651], [9.726, 3.725, 6.11], [1.261, 3.7, 2.454], [6.69, 4.22, 10.79], [0.053, 4.083, 10.907], [8.08, 10.01, 2.412], [2.539, 7.4, 8.573], [9.306, 4.565, 8.68], [1.999, 4.746, 8.935], [10.126, 9.747, 9.026], [2.852, 9.069, 1.763], [3.691, 6.5, 4.012], [8.757, 6.386, 6.353], [0.916, 2.351, 5.053], [4.357, 5.495, 9.403], [9.927, 0.89, 6.822], [5.272, 10.672, 2.224], [8.599, 7.464, 3.521], [3.646, 5.353, 6.632], [10.671, 6.701, 9.984], [10.019, 8.526, 1.028], [3.066, 0.669, 0.602], [6.43, 6.316, 4.81], [6.344, 10.45, 4.745], [8.967, 5.756, 0.508], [8.091, 1.713, 1.228]], "O": [[0.591, 2.831, 7.681], [6.653, 6.768, 10.523], [3.623, 9.938, 4.244], [8.404, 4.739, 3.802], [9.798, 10.973, 0.448], [6.567, 6.056, 7.82], [7.164, 4.166, 6.086], [3.663, 1.185, 8.85], [7.397, 10.322, 10.769], [3.583, 3.131, 10.604], [1.145, 9.906, 10.849], [5.343, 2.543, 2.009], [5.381, 2.282, 7.091], [9.248, 9.209, 6.499], [4.918, 8.316, 5.785], [6.74, 5.819, 2.098], [3.268, 3.729, 4.466], [0.158, 6.044, 7.254], [5.684, 1.252, 10.836], [1.002, 0.051, 2.285], [1.434, 5.222, 4.746], [10.357, 9.05, 3.933], [1.361, 1.865, 9.95], [7.963, 2.235, 4.599], [4.866, 9.747, 9.949], [0.783, 9.94, 6.765], [0.284, 6.19, 1.673], [6.318, 0.374, 8.538]], "Si": [[9.88, 5.103, 10.161], [3.285, 5.959, 8.124], [2.918, 1.67, 10.282], [10.527, 9.762, 10.655], [3.129, 4.683, 10.247], [4.156, 9.46, 2.708], [10.259, 6.914, 0.608], [8.236, 0.101, 0.971], [3.081, 5.378, 5.1], [10.334, 10.27, 7.388], [10.791, 2.34, 6.372], [7.115, 5.808, 6.32], [6.014, 10.817, 10.071], [7.303, 5.629, 0.542], [1.999, 10.446, 1.184], [4.86, 9.927, 5.462], [1.504, 3.64, 4.094], [6.47, 9.85, 3.133], [9.818, 5.179, 7.132], [8.398, 3.691, 5.047], [4.933, 0.884, 7.744], [7.572, 6.119, 3.508], [1.107, 4.788, 1.177], [9.289, 8.76, 2.618], [5.09, 7.34, 4.46]], "Sr": [[10.706, 2.016, 1.38], [1.473, 7.5, 3.269], [8.728, 0.05, 4.812], [4.068, 7.703, 10.818], [2.495, 9.812, 8.418], [7.895, 2.433, 7.998], [4.294, 4.671, 2.255], [1.397, 10.925, 4.66], [5.587, 1.984, 4.562], [2.924, 3.004, 7.017], [8.427, 7.866, 8.734]]}}, "structure_relaxed_by_dft": {"cubic_cell_side_angstrom": 10.996, "positions_angstrom": {"Al": [[0.728, 3.383, 9.271], [6.658, 2.626, 0.703], [6.086, 5.405, 9.4], [4.679, 1.058, 1.316], [0.991, 6.496, 8.7], [9.273, 7.87, 5.274]], "N": [[5.469, 8.341, 3.089], [2.575, 5.462, 0.614], [4.178, 10.842, 6.664], [9.732, 3.736, 6.081], [1.304, 3.71, 2.44], [6.689, 4.214, 10.758], [0.054, 4.066, 10.898], [8.061, 9.995, 2.413], [2.551, 7.404, 8.524], [9.359, 4.545, 8.652], [1.974, 4.746, 8.896], [10.104, 9.723, 9.027], [2.833, 9.052, 1.775], [3.68, 6.476, 3.992], [8.73, 6.374, 6.337], [0.896, 2.321, 5.018], [4.336, 5.475, 9.381], [9.881, 0.901, 6.823], [5.253, 10.665, 2.242], [8.596, 7.442, 3.51], [3.66, 5.331, 6.61], [10.689, 6.697, 9.97], [10.003, 8.528, 1.023], [3.057, 0.675, 0.608], [6.426, 6.3, 4.788], [6.345, 10.423, 4.763], [8.95, 5.775, 0.475], [8.082, 1.719, 1.253]], "O": [[0.61, 2.802, 7.644], [6.627, 6.766, 10.503], [3.616, 9.9, 4.262], [8.4, 4.723, 3.769], [9.786, 10.979, 0.451], [6.557, 6.023, 7.808], [7.159, 4.146, 6.058], [3.671, 1.205, 8.839], [7.388, 10.299, 10.762], [3.547, 3.14, 10.604], [1.143, 9.894, 10.842], [5.346, 2.551, 2.008], [5.39, 2.263, 7.06], [9.247, 9.186, 6.503], [4.926, 8.277, 5.789], [6.721, 5.808, 2.083], [3.261, 3.697, 4.464], [0.154, 6.103, 7.203], [5.68, 1.254, 10.824], [0.996, 0.062, 2.299], [1.427, 5.188, 4.752], [10.336, 9.047, 3.94], [1.343, 1.843, 9.913], [7.977, 2.221, 4.585], [4.848, 9.736, 9.944], [0.787, 9.966, 6.792], [0.265, 6.184, 1.687], [6.316, 0.365, 8.524]], "Si": [[9.889, 5.107, 10.14], [3.289, 5.953, 8.092], [2.897, 1.671, 10.266], [10.503, 9.751, 10.654], [3.092, 4.686, 10.216], [4.145, 9.438, 2.716], [10.245, 6.919, 0.602], [8.22, 0.104, 0.985], [3.081, 5.355, 5.086], [10.306, 10.271, 7.4], [10.767, 2.328, 6.35], [7.097, 5.788, 6.3], [6.009, 10.802, 10.061], [7.291, 5.623, 0.529], [1.994, 10.437, 1.194], [4.86, 9.893, 5.476], [1.503, 3.614, 4.084], [6.456, 9.833, 3.145], [9.82, 5.192, 7.097], [8.403, 3.685, 5.024], [4.93, 0.874, 7.733], [7.562, 6.106, 3.487], [1.097, 4.792, 1.164], [9.27, 8.748, 2.62], [5.082, 7.313, 4.446]], "Sr": [[10.671, 2.024, 1.443], [1.447, 7.474, 3.309], [8.736, 0.048, 4.8], [4.045, 7.688, 10.82], [2.471, 9.814, 8.445], [7.882, 2.441, 7.956], [4.226, 4.625, 2.23], [1.406, 10.878, 4.678], [5.601, 1.96, 4.524], [2.926, 2.988, 6.991], [8.408, 7.867, 8.706]]}}, "run_times": ["melt and quench on the learned potential PET-MAD-S 1.6 (with VASP's single points, to correct its pressure), 6 runs (98 to 103 atoms): 5,644 to 8,745 s each on 4 vCPUs (AMD EPYC).", "r²SCAN+rVV10 relaxation in VASP, 6 runs (98 to 103 atoms): 237 to 778 s each on 16 vCPUs (AMD EPYC, Intel Xeon).", "r²SCAN response to a field in VASP, 4 runs (98 to 103 atoms): 932 to 2,031 s each on 16 vCPUs (AMD EPYC, Intel Xeon).", "r²SCAN+rVV10 force constants in VASP, 4 runs (98 to 103 atoms): 498 to 641 s each on 16 vCPUs (AMD EPYC).", "r²SCAN+rVV10 elastic constants in VASP, 6 runs (98 to 103 atoms): 645 to 1,466 s each on 16 vCPUs (AMD EPYC, Intel Xeon).", "HSE06 levels in VASP, 4 runs (98 to 103 atoms): 167 to 198 s each on 16 vCPUs (AMD EPYC).", "r²SCAN optical spectrum in VASP, 4 runs (98 to 103 atoms): 361 to 850 s each on 16 vCPUs (AMD EPYC, Intel Xeon)."]}